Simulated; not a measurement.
{"formula": "DyScSb", "space_group": "P4/nmm", "property": "surface energy and work function", "of": {"face": "(1 0 1)", "termination": "Sb, with Sc at 1.01 Å beneath it as cut"}, "method": {"name": "r²SCAN+rVV10 on a slab", "program": "our DFT code", "known_error": "In our r²SCAN tests on four faces of Fe and Ni, work functions were 0.25 to 1.0 eV too low, and Fe's mean surface energy matched measurement; other magnets' are untested."}, "notes": ["The slab was started in the crystal's magnetic order, and no other was tried at the face.", "The surface stress is rough: in our test on one face of a metal, it went from 0.8 to 1.9 N/m with the mesh and the thickness.", "The cut isn't flat, but goes round some atoms.", "The slab is bare and stoichiometric. A learned potential (PET-OMat) chose its cut and starting positions, from which r²SCAN+rVV10 relaxed it. A reconstruction may have been missed, and no other thickness was tried.", "The values leave out spin–orbit coupling.", "The remaining notes are on the crystal's structure and ground state.", "Dy is calculated as trivalent, with its 4f electrons held in the core, so their moment and levels are left out. Its PAW file is pslibrary's, regenerated with an added f projector that was set by agreement with VASP.", "The ground state's values with spin–orbit coupling are our DFT code's without it, plus the changes that VASP finds in r²SCAN, since our DFT code can't add it with our PAW files that hold 4f electrons in the core."], "caution": "The crystal's structure or ground state is in some doubt; see the notes after the results.", "values": {"surface_energy_J_per_m2": 1.48, "work_function_eV": 4.16, "tensile_surface_stress_averaged_over_directions_N_per_m": 1.3, "outer_atoms_move_out_from_slab_middle_A": {"Sb": -0.13}}, "structure": {"origin_choice": 2, "cell": {"a": 4.31, "c": 8.141}, "sites": [["Dy", "2c", 0.25, 0.25, 0.3498], ["Sc", "2a", 0.75, 0.25, 0], ["Sb", "2c", 0.25, 0.25, 0.7342]], "relaxed_in": "r²SCAN+rVV10", "starting_structure": "a calculated one from the Materials Project", "slab": {"atoms": 18, "thickness_A": 11.4, "surface_cell": {"a": 4.31, "b": 9.21, "gamma": 90.0}}}, "ground_state": {"method": "r²SCAN+rVV10", "program": "our DFT code", "energy_above_hull_meV_per_atom": 0, "magnetic_order_without_4f_moments": "ferromagnetic", "kind_of_order_is_decided_in_this_method": false}, "notes_on_the_results": {"notes": ["The cut breaks 15.1 Dy–Sb (3.12 to 3.13 Å), 5.0 Dy–Dy (3.91 Å), 5.0 Dy–Sc (3.57 Å), 5.0 Sc–Sb (3.05 Å) and 5.0 Sc–Sc (3.05 Å) bonds per nm², for the two new faces together.", "Another cut of this face gives 1.49 J/m², as the mean of its two sides.", "The remaining notes are on the crystal's structure and ground state.", "Learned potentials relaxed some other structures of this formula and put them higher, and DFT didn't calculate them, so one may still be lower.", "The magnetic order is undecided, since the lowest states are too close to rank with confidence. DFT often gives a metal weak moments, outside its 4f shells, that the real one lacks, so this one's may not be real. In the real crystal, ordered 4f spins can induce such weak moments, and set their order."]}, "run_times": {"this_property": ["The learned potential PET-OMat, first guess at the structure, which DFT may not use (6 atoms): 11 s on 4 vCPUs (Intel Xeon).", "The learned potential PET-OMat, screening and relaxations of candidate slabs, 3 runs (at most 96 atoms): from 23 s (1 face) to 75 s (12 faces) on 16 vCPUs, summing to 2.1 min.", "Our DFT code, r²SCAN+rVV10 relaxation in a fixed cell (12 atoms, 81 k-points, spin-polarised, cell with vacuum, 4 steps): 59 s on 4 vCPUs (Intel Xeon 6975P-C).", "Our DFT code, r²SCAN+rVV10 relaxation in a fixed cell, 3 runs (18 atoms, spin-polarised, cell with vacuum): from 90 s (45 k-points, 5 steps) to 3.8 min (36 k-points, 7 steps) on 16 vCPUs (AMD EPYC), summing to 6.9 min.", "Our DFT code, r²SCAN+rVV10 single point, 4 runs (spin-polarised): from 55 s (6 atoms, 1,352 k-points) to 2.3 min (12 atoms, 169 k-points, cell with vacuum) on 4 vCPUs (Intel Xeon), summing to 7.4 min.", "Our DFT code, r²SCAN+rVV10 single point, 3 runs (18 atoms, spin-polarised, cell with vacuum): from 2.0 min (91 k-points) to 7.0 min (78 k-points) on 16 vCPUs (AMD EPYC), summing to 11 min.", "Together these used 6.0 vCPU-hours.", "These runs were for 4 cuts of its faces together."]}}